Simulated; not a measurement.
{"series": "O going under W(110)", "what_changes": "the coverage", "about": "These values are gathered from the members' own records, and the series may have further members that aren't given here. A pair of members is compared in the methods that have both. The methods disagree on it if two put it in opposite orders, each by more than any stated margin, and it's otherwise too close to tell if one is within that margin. Signs are counted likewise. A percentage is null where the mean size is within the margin. Agreement between methods doesn't show that they're right.", "quantities": [{"quantity": "the deep state's energy over that on the face, in eV", "methods_and_checks": ["Plane-wave PAW DFT in VASP 6.6.1, with its usual datasets at 450 eV. rev-vdW-DF2 made the structures, from the proposals of the learned potential PET-MAD. RPBE, BEEF-vdW and r²SCAN+rVV10 are single points on those, with all lengths scaled to each one's own lattice. The face is an ideal one, in a small cell with no other defect, and energies are electronic unless they say otherwise. The shallow zone is the first 2 to 3 Å under the face, and the deep one the next as many. The values are for one atom going under, while any others stay on the face. Our check against measurements, mostly quoted ones, had only lone atoms in pure metals, with no halogen and only two on a lattice site. It added the interstitials' zero-point energies. For the deepest H's energy against the enthalpy of solution in the bulk, in 14 cases (H), rev-vdW-DF2 was off by a mean 0.11 eV (24% of their mean size), and by 21% in the changes between them, which met our mark. The first figure is 42% in RPBE, 52% in BEEF-vdW and 23% in r²SCAN+rVV10. For the face's state against the deepest, beside the enthalpy of segregation, in 15 cases (C, S, Si and H), rev-vdW-DF2 was off by a mean 0.29 eV (23% of their mean size), and by 56% in the changes between them, which missed our mark. The first figure is 25% in RPBE, 25% in BEEF-vdW and 30% in r²SCAN+rVV10. Those on a lattice site were off by 0.70 eV (50%) and 0.75 eV (79%), against measurements that we had marked beforehand as weak. For the barriers against measured ones, most of which are of diffusion in the bulk and were set beside the inner hop's, in 15 cases (C, H, N and O), rev-vdW-DF2 was off by a mean 0.24 eV (18% of their mean size), and by 34% in the changes between them, which missed our mark. The first figure is 17% in RPBE, 19% in BEEF-vdW and 19% in r²SCAN+rVV10."], "members": [{"member": "1.8 on each nm²", "rev-vdW-DF2": 4.78, "RPBE": 4.96, "BEEF-vdW": 4.98, "r²SCAN+rVV10": 5.08}, {"member": "5.3 on each nm²", "note": "The shallow state isn't the lowest that was found. A structure with a further guest on another site lies 0.38 eV lower, in rev-vdW-DF2 on the structures' mesh, and such structures weren't sought for themselves. The deep state wasn't fully relaxed, and has a force of 0.03 eV/Å.", "rev-vdW-DF2": 4.62, "RPBE": 4.79, "BEEF-vdW": 4.83, "r²SCAN+rVV10": 4.97}, {"member": "10.5 on each nm²", "note": "The top before the shallow state is mainly a motion of other atoms than the one that goes in, so its prefactors are rough.", "rev-vdW-DF2": 4.5, "RPBE": 4.65, "BEEF-vdW": 4.69, "r²SCAN+rVV10": 4.84}], "agreement": {"margin": 0.05, "all methods": {"on_each_member's_sign": {"agree": 3, "disagree": 0}, "on_each_pair's_order": {"agree": 3, "disagree": 0}}, "RPBE against rev-vdW-DF2": {"on_each_member's_sign": {"agree": 3, "disagree": 0}, "on_each_pair's_order": {"agree": 3, "disagree": 0}, "mean_difference": 0.167, "mean_absolute_difference_as_percent_of_the_mean_size": 3.6, "mean_absolute_difference_in_changes_between_members_as_percent_of_their_mean_size": 10.7}, "BEEF-vdW against rev-vdW-DF2": {"on_each_member's_sign": {"agree": 3, "disagree": 0}, "on_each_pair's_order": {"agree": 3, "disagree": 0}, "mean_difference": 0.2, "mean_absolute_difference_as_percent_of_the_mean_size": 4.3, "mean_absolute_difference_in_changes_between_members_as_percent_of_their_mean_size": 7.1}, "r²SCAN+rVV10 against rev-vdW-DF2": {"on_each_member's_sign": {"agree": 3, "disagree": 0}, "on_each_pair's_order": {"agree": 3, "disagree": 0}, "mean_difference": 0.33, "mean_absolute_difference_as_percent_of_the_mean_size": 7.1, "mean_absolute_difference_in_changes_between_members_as_percent_of_their_mean_size": 17.9}}}, {"quantity": "the shallow state's energy over that on the face, in eV", "methods_and_checks": ["Plane-wave PAW DFT in VASP 6.6.1, with its usual datasets at 450 eV. rev-vdW-DF2 made the structures, from the proposals of the learned potential PET-MAD. RPBE, BEEF-vdW and r²SCAN+rVV10 are single points on those, with all lengths scaled to each one's own lattice. The face is an ideal one, in a small cell with no other defect, and energies are electronic unless they say otherwise. The shallow zone is the first 2 to 3 Å under the face, and the deep one the next as many. The values are for one atom going under, while any others stay on the face. Our check against measurements, mostly quoted ones, had only lone atoms in pure metals, with no halogen and only two on a lattice site. It added the interstitials' zero-point energies. For the deepest H's energy against the enthalpy of solution in the bulk, in 14 cases (H), rev-vdW-DF2 was off by a mean 0.11 eV (24% of their mean size), and by 21% in the changes between them, which met our mark. The first figure is 42% in RPBE, 52% in BEEF-vdW and 23% in r²SCAN+rVV10. For the face's state against the deepest, beside the enthalpy of segregation, in 15 cases (C, S, Si and H), rev-vdW-DF2 was off by a mean 0.29 eV (23% of their mean size), and by 56% in the changes between them, which missed our mark. The first figure is 25% in RPBE, 25% in BEEF-vdW and 30% in r²SCAN+rVV10. Those on a lattice site were off by 0.70 eV (50%) and 0.75 eV (79%), against measurements that we had marked beforehand as weak. For the barriers against measured ones, most of which are of diffusion in the bulk and were set beside the inner hop's, in 15 cases (C, H, N and O), rev-vdW-DF2 was off by a mean 0.24 eV (18% of their mean size), and by 34% in the changes between them, which missed our mark. The first figure is 17% in RPBE, 19% in BEEF-vdW and 19% in r²SCAN+rVV10."], "members": [{"member": "5.3 on each nm²", "note": "The shallow state isn't the lowest that was found. A structure with a further guest on another site lies 0.38 eV lower, in rev-vdW-DF2 on the structures' mesh, and such structures weren't sought for themselves. The deep state wasn't fully relaxed, and has a force of 0.03 eV/Å.", "rev-vdW-DF2": 4.08, "RPBE": 4.26, "BEEF-vdW": 4.23, "r²SCAN+rVV10": 4.37}, {"member": "10.5 on each nm²", "note": "The top before the shallow state is mainly a motion of other atoms than the one that goes in, so its prefactors are rough.", "rev-vdW-DF2": 3.71, "RPBE": 3.82, "BEEF-vdW": 3.79, "r²SCAN+rVV10": 3.9}], "agreement": {"margin": 0.05, "all methods": {"on_each_member's_sign": {"agree": 2, "disagree": 0}, "on_each_pair's_order": {"agree": 1, "disagree": 0}}, "RPBE against rev-vdW-DF2": {"on_each_member's_sign": {"agree": 2, "disagree": 0}, "on_each_pair's_order": {"agree": 1, "disagree": 0}, "mean_difference": 0.145, "mean_absolute_difference_as_percent_of_the_mean_size": 3.7, "mean_absolute_difference_in_changes_between_members_as_percent_of_their_mean_size": 18.9}, "BEEF-vdW against rev-vdW-DF2": {"on_each_member's_sign": {"agree": 2, "disagree": 0}, "on_each_pair's_order": {"agree": 1, "disagree": 0}, "mean_difference": 0.115, "mean_absolute_difference_as_percent_of_the_mean_size": 3.0, "mean_absolute_difference_in_changes_between_members_as_percent_of_their_mean_size": 18.9}, "r²SCAN+rVV10 against rev-vdW-DF2": {"on_each_member's_sign": {"agree": 2, "disagree": 0}, "on_each_pair's_order": {"agree": 1, "disagree": 0}, "mean_difference": 0.24, "mean_absolute_difference_as_percent_of_the_mean_size": 6.2, "mean_absolute_difference_in_changes_between_members_as_percent_of_their_mean_size": 27.0}}}, {"quantity": "the barrier from the face to the shallow state, in eV", "methods_and_checks": ["Plane-wave PAW DFT in VASP 6.6.1, with its usual datasets at 450 eV. rev-vdW-DF2 made the structures, from the proposals of the learned potential PET-MAD. RPBE, BEEF-vdW and r²SCAN+rVV10 are single points on those, with all lengths scaled to each one's own lattice. The face is an ideal one, in a small cell with no other defect, and energies are electronic unless they say otherwise. The shallow zone is the first 2 to 3 Å under the face, and the deep one the next as many. The values are for one atom going under, while any others stay on the face. Our check against measurements, mostly quoted ones, had only lone atoms in pure metals, with no halogen and only two on a lattice site. It added the interstitials' zero-point energies. For the deepest H's energy against the enthalpy of solution in the bulk, in 14 cases (H), rev-vdW-DF2 was off by a mean 0.11 eV (24% of their mean size), and by 21% in the changes between them, which met our mark. The first figure is 42% in RPBE, 52% in BEEF-vdW and 23% in r²SCAN+rVV10. For the face's state against the deepest, beside the enthalpy of segregation, in 15 cases (C, S, Si and H), rev-vdW-DF2 was off by a mean 0.29 eV (23% of their mean size), and by 56% in the changes between them, which missed our mark. The first figure is 25% in RPBE, 25% in BEEF-vdW and 30% in r²SCAN+rVV10. Those on a lattice site were off by 0.70 eV (50%) and 0.75 eV (79%), against measurements that we had marked beforehand as weak. For the barriers against measured ones, most of which are of diffusion in the bulk and were set beside the inner hop's, in 15 cases (C, H, N and O), rev-vdW-DF2 was off by a mean 0.24 eV (18% of their mean size), and by 34% in the changes between them, which missed our mark. The first figure is 17% in RPBE, 19% in BEEF-vdW and 19% in r²SCAN+rVV10."], "members": [{"member": "5.3 on each nm²", "note": "The shallow state isn't the lowest that was found. A structure with a further guest on another site lies 0.38 eV lower, in rev-vdW-DF2 on the structures' mesh, and such structures weren't sought for themselves. The deep state wasn't fully relaxed, and has a force of 0.03 eV/Å.", "rev-vdW-DF2": 4.11, "RPBE": 4.28, "BEEF-vdW": 4.26, "r²SCAN+rVV10": 4.4}, {"member": "10.5 on each nm²", "note": "The top before the shallow state is mainly a motion of other atoms than the one that goes in, so its prefactors are rough.", "rev-vdW-DF2": 3.76, "RPBE": 3.82, "BEEF-vdW": 3.79, "r²SCAN+rVV10": 3.93}], "agreement": {"margin": 0.05, "all methods": {"on_each_member's_sign": {"agree": 2, "disagree": 0}, "on_each_pair's_order": {"agree": 1, "disagree": 0}}, "RPBE against rev-vdW-DF2": {"on_each_member's_sign": {"agree": 2, "disagree": 0}, "on_each_pair's_order": {"agree": 1, "disagree": 0}, "mean_difference": 0.115, "mean_absolute_difference_as_percent_of_the_mean_size": 2.9, "mean_absolute_difference_in_changes_between_members_as_percent_of_their_mean_size": 31.4}, "BEEF-vdW against rev-vdW-DF2": {"on_each_member's_sign": {"agree": 2, "disagree": 0}, "on_each_pair's_order": {"agree": 1, "disagree": 0}, "mean_difference": 0.09, "mean_absolute_difference_as_percent_of_the_mean_size": 2.3, "mean_absolute_difference_in_changes_between_members_as_percent_of_their_mean_size": 34.3}, "r²SCAN+rVV10 against rev-vdW-DF2": {"on_each_member's_sign": {"agree": 2, "disagree": 0}, "on_each_pair's_order": {"agree": 1, "disagree": 0}, "mean_difference": 0.23, "mean_absolute_difference_as_percent_of_the_mean_size": 5.8, "mean_absolute_difference_in_changes_between_members_as_percent_of_their_mean_size": 34.3}}}]}